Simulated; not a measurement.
{"formula": "V8Ga2Al", "space_group": "C2/m", "property": "magnetic moments under pressure", "method": {"name": "r²SCAN, from cells of slightly less and more volume with the shape and atoms relaxed, at 0 K", "program": "dft", "known_error": "In our tests of r²SCAN on three strongly magnetic metals, the net moment's fall with pressure was within 12% of the measured one in two of them, but three times too small in YFe₂, and in 29 crystals whose d ln m/d ln V was 1 or more, another meta-GGA found no magnetic order in half, and typically differed by a factor of two in the rest."}, "notes": ["r²SCAN can give V, Cr or Mn moments that are too large, or that the real metal lacks, and may then make it far too soft. In one test, on ten metals in which a third or more of the atoms were of those elements and had at least 1 μB, three bulk moduli were 24 to 43% below the measured ones, and the rest within 18%.", "The remaining notes are on the crystal's structure and ground state.", "r²SCAN can give a metal moments that are too large, or that the real one lacks, and can choose the wrong order."], "structure": {"cell": {"a": 12.581, "b": 4.266, "c": 6.546, "beta": 119.4}, "sites": [["V", "4i", 0.0927, 0, 0.4525], ["V", "4i", 0.1792, 0, 0.8916], ["V", "4i", 0.3581, 0, 0.8139], ["V", "4i", 0.4641, 0, 0.2659], ["Ga", "4i", 0.2832, 0, 0.35], ["Al", "2a", 0, 0, 0]], "relaxed_in": "r²SCAN", "starting_structure": "a calculated one from the Alexandria database"}, "values": {"log_moment_slope_with_log_volume": 4.14, "hydrostatic_bulk_modulus_GPa": 143}, "ground_state": {"method": "r²SCAN", "program": "dft", "energy_above_hull_meV_per_atom": 63, "magnetic_order": "antiferromagnetic"}, "notes_on_the_results": {"notes": ["With 2% less and more volume (steps of 0.02 in ln V), and the shape and atoms relaxed, in the same magnetic order, the pressure changes by +3.00 and −2.74 GPa, which is a bulk modulus of 143 GPa. Each 1% of volume changes a by 0.36%, b by 0.30% and c by 0.34%, and the angles too.", "The integral of the spin density's size, which is 0.82 μB per atom, changes by −8.45% when squeezed and by +8.09% when stretched, so d ln m/d ln V is 4.14."]}, "run_times": {"this_property": ["r²SCAN relaxation in a fixed cell, 7 runs (22 atoms, 288 k-points, spin-polarised): from 49 s (2 steps) to 4.0 min (5 steps) on 16 vCPUs, summing to 15 min."]}}